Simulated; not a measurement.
{"material": "amorphous Si₃₆Ge₈Se₅₆", "family": "selector and phase-change alloys", "design": {"base": "Se", "second": "Si", "second_percent": 36, "third": "Ge", "third_percent": 8, "fourth": null, "fourth_percent": 0}, "nominal_atomic_percent": {"Ge": 8.0, "Se": 56.0, "Si": 36.0}, "method": "One cell of this glass, which learned potentials quenched from the melt and DFT then relaxed. One cell's values scatter about the glass's. The melts were cooled under a load, which was chosen to bring six trial glasses near their measured densities. So fast a quench leaves more disorder than a real glass has, and the composition may really crystallise or unmix. VASP then calculated the cells in r²SCAN+rVV10 at one k-point, without spin. A cell counts as relaxed if no force is over 0.15 eV/Å. A learned potential proposes how the ions follow a strain or a field, and directions in which it slides are pinned. That can leave one cell's modulus a fifth too high. The moduli are Voigt's averages, an upper bound. Neighbours are counted within 0.4 Å of the sum of their covalent radii but not across four-membered rings, and their means are over the atoms. The mean bond length averages each kind of bond's median. The formation energy is from the elements' crystals and molecules, whose runs had their own cutoff and k-meshes, with no correction. The electrons' responses are plain r²SCAN's. The spectrum is of independent electrons on a finer mesh, with the empty bands raised by HSE06's shift. Tauc's line is fitted where α is 100,000 to 400,000 per cm. The index is at 1550 nm, from that spectrum alone. The index leaves out the defects' absorption, below the Tauc gap or under 0.25 eV in r²SCAN. A nearly gapless cell's index can be a fifth from the others'.", "check_against_measurements": {"summary": "Against measurements on chalcogenide films and glasses, this method's mean error, and its root-mean-square error in a change, were: density 3% low and 4% (32 cases, and 1 with no value); Young's modulus 14% low and 20% (32 cases); index 7% high and 11% (18 cases); dielectric constant κ 4% high and 24% (8 cases, and 2 with no value); Tauc gap 22% low and 29% (27 cases). Over amorphous materials of all sorts, they were 1% high and 2% for 50 bond lengths, and 1% high and 13% for 53 coordination numbers. Between like materials the Tauc gap did no better than predicting no change. There were too few cases to judge dielectric constant κ. No formation energy or thermal conductivity was compared.", "properties": {"density": {"bar": "met", "least_change_taken_as_resolved": "10%"}, "Young's modulus": {"bar": "missed, with an error in a change of 20%, against a bar of 13% and 44% for predicting no change", "least_change_taken_as_resolved": "22%"}, "refractive index": {"bar": "missed, with an error in a change of 11%, against a bar of 3.5% and 22% for predicting no change", "least_change_taken_as_resolved": "13%"}, "mean bond length": {"bar": "missed, with an error in a change of 2.7% among films, against a bar of 2% and 22% for predicting no change", "least_change_taken_as_resolved": "4%"}, "mean coordination number": {"bar": "missed, with an error in a change of 13% (15% among films), against a bar of 10% and 69% for predicting no change", "least_change_taken_as_resolved": "17%"}}, "failed": {"Tauc gap, between like materials": "an error in a change of 29%, against a bar of 9% and 24% for predicting no change"}}, "atoms_in_the_cell": {"Ge": 8, "Se": 56, "Si": 36}, "density_g_per_cm3": 3.497, "youngs_modulus_gpa": 25.009, "mean_coordination": 2.88, "mean_bond_length_angstrom": 2.338, "formation_energy_ev_per_atom": -0.278, "bulk_modulus_gpa": 17.775, "shear_modulus_gpa": 9.881, "failures": [], "structure_from_the_learned_potential": {"cubic_cell_side_angstrom": 14.162, "positions_angstrom": {"Ge": [[10.702, 8.407, 11.997], [13.326, 0.242, 2.37], [2.212, 1.32, 7.904], [1.978, 1.201, 5.384], [4.97, 4.072, 4.681], [2.442, 13.281, 4.093], [2.101, 3.455, 2.062], [11.288, 10.789, 5.401]], "Se": [[5.48, 4.916, 9.658], [4.16, 5.74, 6.296], [6.761, 11.817, 13.041], [9.86, 2.868, 14.085], [7.975, 13.579, 1.907], [2.926, 6.448, 13.834], [3.582, 9.544, 4.607], [3.56, 10.39, 11.393], [6.581, 1.243, 13.212], [6.838, 0.28, 5.138], [12.694, 3.915, 2.108], [1.743, 4.314, 8.741], [3.67, 1.945, 0.854], [6.358, 4.693, 13.719], [12.926, 5.626, 13.047], [0.147, 2.292, 13.277], [10.173, 8.596, 4.748], [8.236, 14.154, 8.912], [7.223, 10.62, 4.351], [0.979, 4.675, 5.024], [5.342, 8.324, 7.99], [10.335, 1.175, 4.138], [1.736, 7.8, 7.075], [12.347, 8.21, 8.044], [4.817, 5.849, 2.862], [4.586, 12.853, 2.762], [8.566, 3.327, 10.348], [6.336, 8.066, 11.369], [4.537, 2.204, 7.584], [6.59, 11.474, 9.451], [9.533, 6.348, 11.667], [1.2, 7.227, 2.6], [3.442, 3.163, 11.715], [0.486, 10.196, 9.902], [8.934, 9.034, 8.664], [1.254, 13.078, 2.081], [12.329, 4.867, 9.461], [11.248, 0.806, 11.313], [13.935, 12.932, 7.389], [13.699, 1.264, 4.733], [0.501, 13.85, 10.857], [11.201, 11.787, 9.697], [4.284, 13.835, 10.641], [5.227, 9.498, 1.116], [12.386, 8.982, 1.148], [11.328, 1.692, 7.823], [13.59, 10.498, 4.354], [2.776, 7.309, 10.668], [0.125, 11.191, 13.073], [11.546, 4.512, 5.427], [8.691, 8.914, 1.292], [8.318, 3.152, 6.761], [10.407, 11.752, 13.611], [4.268, 11.926, 7.095], [7.324, 3.031, 2.523], [10.609, 11.756, 3.175]], "Si": [[10.26, 2.84, 11.798], [1.7, 8.158, 0.574], [9.83, 10.09, 10.513], [9.267, 9.992, 3.274], [13.359, 6.903, 9.66], [8.818, 11.735, 11.918], [0.399, 10.99, 6.273], [13.298, 3.574, 4.281], [2.606, 11.37, 5.595], [4.016, 10.594, 2.666], [2.669, 3.218, 4.334], [9.193, 2.027, 8.557], [2.82, 5.763, 1.862], [0.075, 2.345, 1.44], [2.992, 10.114, 0.728], [11.361, 4.933, 11.53], [3.031, 13.249, 8.499], [2.418, 13.691, 12.11], [2.399, 11.488, 13.085], [6.833, 9.186, 9.438], [8.155, 1.091, 3.446], [4.902, 7.09, 9.861], [6.804, 12.715, 3.658], [5.049, 2.915, 13.278], [10.384, 2.617, 5.938], [7.643, 2.895, 0.251], [1.026, 12.303, 9.226], [12.97, 7.641, 11.924], [5.328, 11.78, 11.287], [9.73, 13.387, 10.492], [3.943, 4.334, 8.027], [0.175, 9.296, 7.817], [10.472, 9.493, 14.144], [13.945, 8.966, 13.629], [1.447, 6.564, 8.973], [2.319, 1.684, 13.087]]}}, "structure_relaxed_by_dft": {"cubic_cell_side_angstrom": 14.187, "positions_angstrom": {"Ge": [[10.743, 8.418, 12.029], [13.34, 0.249, 2.408], [2.167, 1.341, 7.941], [1.976, 1.193, 5.415], [4.963, 4.043, 4.674], [2.446, 13.314, 4.08], [2.067, 3.452, 2.077], [11.28, 10.883, 5.363]], "Se": [[5.465, 4.888, 9.715], [4.17, 5.728, 6.336], [6.783, 11.812, 13.027], [9.844, 2.935, 14.12], [8.0, 13.621, 1.921], [2.944, 6.443, 13.859], [3.608, 9.593, 4.617], [3.589, 10.426, 11.34], [6.574, 1.24, 13.219], [6.835, 0.279, 5.149], [12.697, 3.942, 2.166], [1.737, 4.323, 8.79], [3.65, 1.922, 0.861], [6.348, 4.682, 13.739], [12.962, 5.629, 13.066], [0.104, 2.176, 13.351], [10.233, 8.622, 4.737], [8.192, 0.059, 9.015], [7.265, 10.637, 4.322], [0.994, 4.693, 5.065], [5.439, 8.271, 7.993], [10.34, 1.196, 4.159], [1.754, 7.818, 7.1], [12.392, 8.217, 8.058], [4.794, 5.823, 2.865], [4.599, 12.867, 2.758], [8.593, 3.39, 10.376], [6.328, 8.068, 11.41], [4.51, 2.179, 7.627], [6.66, 11.458, 9.433], [9.555, 6.355, 11.683], [1.188, 7.261, 2.571], [3.409, 3.138, 11.745], [0.508, 10.222, 9.901], [8.993, 8.976, 8.744], [1.282, 13.193, 2.032], [12.328, 4.886, 9.472], [11.246, 0.796, 11.353], [13.941, 12.957, 7.429], [13.699, 1.259, 4.793], [0.516, 13.882, 10.879], [11.189, 11.829, 9.653], [4.312, 13.874, 10.622], [5.2, 9.483, 1.09], [12.454, 9.012, 1.131], [11.32, 1.688, 7.85], [13.619, 10.677, 4.34], [2.793, 7.346, 10.681], [0.148, 11.197, 13.066], [11.602, 4.521, 5.508], [8.728, 8.907, 1.271], [8.314, 3.169, 6.788], [10.424, 11.766, 13.648], [4.3, 11.991, 7.091], [7.257, 3.029, 2.538], [10.655, 11.758, 3.082]], "Si": [[10.26, 2.839, 11.832], [1.718, 8.175, 0.544], [9.885, 10.12, 10.537], [9.31, 9.998, 3.25], [13.391, 6.909, 9.678], [8.852, 11.748, 11.943], [0.422, 11.047, 6.275], [13.335, 3.58, 4.327], [2.628, 11.416, 5.597], [4.026, 10.61, 2.646], [2.669, 3.213, 4.344], [9.197, 2.063, 8.596], [2.798, 5.755, 1.864], [0.039, 2.345, 1.489], [2.993, 10.149, 0.709], [11.385, 4.926, 11.563], [3.033, 13.293, 8.51], [2.434, 13.708, 12.133], [2.433, 11.491, 13.059], [6.874, 9.164, 9.476], [8.149, 1.111, 3.456], [4.922, 7.078, 9.882], [6.819, 12.737, 3.659], [5.027, 2.91, 13.307], [10.388, 2.635, 5.962], [7.622, 2.881, 0.261], [1.036, 12.338, 9.24], [13.007, 7.639, 11.93], [5.371, 11.806, 11.244], [9.723, 13.417, 10.516], [3.939, 4.332, 8.064], [0.193, 9.326, 7.813], [10.521, 9.501, 14.178], [14.001, 8.968, 13.614], [1.468, 6.573, 8.996], [2.301, 1.661, 13.138]]}}, "run_times": ["melt and quench on a learned NEP in LAMMPS, and an anneal on PET-MAD-S 1.6, 6 runs (100 atoms): 736 to 1,234 s each on 4 vCPUs (AMD EPYC, Intel Xeon).", "r²SCAN+rVV10 relaxation in VASP, 6 runs (100 atoms): 340 to 2,142 s each on 16 vCPUs (AMD EPYC, Intel Xeon).", "r²SCAN response to a field in VASP, 3 runs (100 atoms): 1,290 to 1,538 s each on 16 vCPUs (AMD EPYC, Intel Xeon).", "r²SCAN+rVV10 force constants in VASP, 3 runs (100 atoms): 477 to 768 s each on 16 vCPUs (AMD EPYC, Intel Xeon).", "r²SCAN+rVV10 elastic constants in VASP, 6 runs (100 atoms): 780 to 1,358 s each on 16 vCPUs (AMD EPYC).", "HSE06 levels in VASP, 4 runs (100 atoms): 124 to 275 s each on 16 vCPUs (AMD EPYC, Intel Xeon).", "r²SCAN optical spectrum in VASP, 4 runs (100 atoms): 415 to 584 s each on 16 vCPUs (AMD EPYC).", "r²SCAN response to a field in VASP, with no result: 7,107 s on 16 vCPUs (AMD EPYC)."]}